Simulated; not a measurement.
{"formula": "K4TlPu3O12", "space_group": "Fmmm", "property": "band gap", "method": {"name": "HSE06, without phonons or spin–orbit coupling", "program": "dft", "known_error": "We have no test on such magnets, and in our tests on four magnetic dioxides of actinides HSE06 missed the measured gap by 0.3 eV on average."}, "notes": ["Whether the gap is direct is judged in the zone of the magnetic cell, which is twice as large as the crystal's primitive cell and folds its bands.", "Spin–orbit coupling, which is left out, splits a partly filled f shell, and may change this gap markedly.", "The remaining notes are on the crystal's structure and ground state.", "A partly filled 5f shell has several states in r²SCAN, and a calculation can end in one that is up to 0.1 eV per atom above the lowest, with another gap and another ranking of the magnetic orders. An order of the 5f electrons can distort a crystal far more here than it really does: in our tests it strained a cubic one by 3.5%.", "r²SCAN puts the filled 5f levels of plutonium too high and the empty ones too low, so the real gap may be much wider than r²SCAN's, as it was by 1.5 to 2 eV in our tests of three dioxides.", "r²SCAN can choose the wrong magnetic order, or give one to a crystal that really has none."], "caution": "The crystal's structure or ground state is in some doubt; see the notes after the results.", "structure": {"cell": {"a": 8.717, "b": 12.163, "c": 12.482}, "sites": [["K", "8d", 0.25, 0, 0.25], ["K", "8e", 0.25, 0.25, 0], ["Tl", "4a", 0, 0, 0], ["Pu", "4b", 0, 0, 0.5], ["Pu", "8c", 0, 0.25, 0.25], ["O", "8f", 0.25, 0.25, 0.25], ["O", "8g", 0.2879, 0, 0], ["O", "16m", 0, 0.1234, 0.3821], ["O", "16m", 0, 0.1371, 0.1531]], "relaxed_in": "r²SCAN", "starting_structure": "a calculated one from the Alexandria database"}, "values": {"band_gap_eV": 1.42, "gap_type": "indirect", "least_direct_gap_eV": 1.54, "band_gap_with_spin_orbit_eV": null}, "ground_state": {"method": "r²SCAN", "program": "dft", "energy_above_hull_meV_per_atom": 41, "band_gap_eV": 0.67, "band_gap_with_spin_orbit_eV": 0.47, "magnetic_order": "antiferromagnetic"}, "notes_on_the_results": {"notes": ["HSE06 with spin–orbit coupling isn't set up here for magnets. The change that the coupling makes in r²SCAN would leave a gap of 1.22 eV, but what it does to this partly filled shell there needn't hold in HSE06.", "The remaining notes are on the crystal's structure and ground state.", "The crystal's relaxation began in space group Im-3m with 20 atoms in the primitive cell, and didn't keep that symmetry.", "The ground state's moments on plutonium are the spins alone, without the orbital moments that spin–orbit coupling brings. The real moments on plutonium, and their order, may be quite different, or they may vanish.", "The ground state's band edges weren't searched for again with spin–orbit coupling, so its gap with that may be too wide."]}, "run_times": {"this_property": ["HSE06 single point with band energies, 2 runs (40 atoms, 16 k-points, bands at 3 k-points, spin-polarised): 23 to 24 min each on 32 vCPUs (Intel Xeon).", "PBEsol+U single point, 2 runs (40 atoms, 4 k-points, spin-polarised): 48 to 89 s each on 4 vCPUs (Intel Xeon).", "PBEsol+U search for the lowest filling of the orbitals (40 atoms, 4 k-points, spin-polarised, light settings): 4.2 min on 4 vCPUs (Intel Xeon).", "Together these used 25 vCPU-hours."]}}